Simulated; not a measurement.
{"formula": "La6Mg23C", "space_group": "Fm-3m", "property": "orbital make-up of the electronic states", "method": {"name": "r²SCAN, with Löwdin's projections of the states", "program": "our DFT code", "known_error": "In our tests on 61 crystals, our DFT code and VASP agreed within 0.05 eV on a centre and 1 point on a share nine times in ten, but another choice of orbitals often changes a share by 10 to 60% of itself, and typically moves a centre by 0.1 eV, or by 0.3 for an early metal's d and 0.7 for a metal's p."}, "notes": ["Our DFT code projects the states on free atoms' orbitals, made orthogonal by Löwdin's method, and our own script averages over energy, so counts and shares are approximate.", "A shell's centre is the mean energy of the middle 80% of its filled states, over all its element's atoms, and its marks are the means around their 10% and 90% points. Its count includes its share of the bonds, so a formally empty shell has one too.", "Energies are from the Fermi level, and states are counted down to −12 eV, or −17 for La 5d and C 2p. A shell may have gaps between its marks, so its centre is a mean and needn't be a level. Weight in a distant band can pull a mark far out, and the centre too.", "Densities of states are of both spins, and are converged to about 5%, except beside narrow peaks and in dips. Those at the Fermi level are averaged over about 0.1 eV, so beside a steep edge they take in its tail.", "The d shell of La is wide enough to take in part of the neighbours' states, so its weight in the filled states and at the Fermi level can be too high.", "The f shell of La is empty in the free atom, so its count is mixed in from other states, and its weight in the filled states and at the Fermi level depends much on the projection."], "caution": "Some of these results are doubtful; see the notes after them.", "values": {"filled_shells": {"La 5d": {"electrons_per_atom": 2.7, "centre_eV": -1.24, "lower_mark_eV": -3.5, "upper_mark_eV": -0.2}, "La 4f": {"electrons_per_atom": 0.1, "centre_eV": -1.08, "lower_mark_eV": -2.9, "upper_mark_eV": -0.1}, "C 2p": {"electrons_per_atom": 3.1, "centre_eV": -1.72, "lower_mark_eV": -2.3, "upper_mark_eV": -1.0}}, "states_at_the_fermi_level_per_eV_per_atom": 0.75, "mean_states_per_eV_per_atom_in_ranges_from_the_fermi_level": {"−1.5 to 0 eV": 0.57, "−0.3 to 0 eV": 0.6, "0 to 0.3 eV": 0.46, "0 to 1.5 eV": 0.58}, "shares_at_the_fermi_level_percent": {"La 5d": 51, "La 4f": 3, "C 2p": 1, "the rest": 45}, "states_at_the_fermi_level_per_eV_per_atom_of_its_element": {"La 5d": 1.91, "La 4f": 0.11, "C 2p": 0.13}}, "structure": {"cell": {"a": 14.542}, "sites": [["La", "24e", 0.3156, 0, 0], ["Mg", "4a", 0, 0, 0], ["Mg", "24d", 0, 0.25, 0.25], ["Mg", "32f", 0.1207, 0.1207, 0.1207], ["Mg", "32f", 0.3269, 0.3269, 0.3269], ["C", "4b", 0.5, 0.5, 0.5]], "relaxed_in": "r²SCAN", "starting_structure": "a measured one from the Crystallography Open Database"}, "ground_state": {"method": "r²SCAN", "program": "our DFT code", "energy_above_hull_meV_per_atom": 0, "magnetic_order": "none"}, "notes_on_the_results": {"notes": ["Within 1.5 eV of the Fermi level the density of states, per eV and atom and averaged over about 0.1 eV, is highest (0.87) at +1.40 eV. Within 1.5 eV of the Fermi level it is lowest (0.35) at −1.15 eV.", "The rest of the states lies in shells that aren't named, such as most elements' outer s, or in no orbital, as between the atoms. At the Fermi level it is so large that the named shells are a poor description. Most metals' empty p shells aren't projected on, so their neighbours' counts and shares take in part of that weight."]}, "run_times": {"this_property": ["Our DFT code, r²SCAN single point with density of states (30 atoms, 5×5×5 k-mesh, 8×8×8 k-mesh for the density of states): 40 s on 16 vCPUs (AMD EPYC)."]}}